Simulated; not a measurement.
{"formula": "La2Fe2Ga2C", "space_group": "C2/m", "property": "magnetic ordering temperature, exchange couplings and magnons", "method": {"name": "r²SCAN linear response, with a classical Monte Carlo", "program": "The DFT code and UppASD 6.0.2"}, "notes": ["The spins are turned slightly, with all the electrons free to relax, and the energy is mapped on E = −Σ J e·e over pairs of unit vectors, so a positive J favours parallel spins.", "The Curie–Weiss temperature is much rougher than an ordering temperature, and can have the wrong sign where couplings compete.", "A coupling's neighbours are the number of such pairs that an atom of its first site has, on average.", "The remaining notes are on the crystal's structure and ground state.", "r²SCAN puts the magnetic metals Cr, Fe and Co too low in energy beside many of their compounds, so one that has been made can seem unstable, most of all where that element is among its competing phases.", "r²SCAN can give a metal moments that are too large, or that the real one lacks, and can choose the wrong order."], "caution": "Some of these results are doubtful; see the notes after them.", "structure": {"cell": {"a": 11.393, "b": 4.235, "c": 7.35, "beta": 130.42}, "sites": [["La", "4i", 0.4415, 0, 0.7093], ["Fe", "4i", 0.1922, 0, 0.093], ["Ga", "4i", 0.1665, 0, 0.7302], ["C", "2a", 0, 0, 0]], "relaxed_in": "r²SCAN", "starting_structure": "a calculated one from the Alexandria database"}, "values": {"neel_temperature_K": 642, "mean_field_temperature_K": 1000, "curie_weiss_temperature_K": -939, "model_keeps_the_order": true, "magnon_bandwidth_meV": 301, "fastest_magnon_speed_km_per_s": 120, "slowest_magnon_speed_km_per_s": 79, "mean_spins_with_what_they_induce_μB": {"Fe": 1.86}, "chief_couplings": [{"pair": "Fe–Fe", "distance_Å": 3.23, "neighbours": 2, "spins": "opposed", "J_meV": -34.7}, {"pair": "Fe–Fe", "distance_Å": 3.65, "neighbours": 1, "spins": "opposed", "J_meV": -120.7}, {"pair": "Fe–Fe", "distance_Å": 4.23, "neighbours": 2, "spins": "parallel", "J_meV": 10.9}, {"pair": "Fe–Fe", "distance_Å": 5.53, "neighbours": 1, "spins": "opposed", "J_meV": -18.8}, {"pair": "Fe–Fe", "distance_Å": 5.59, "neighbours": 2, "spins": "opposed", "J_meV": -5.8}, {"pair": "Fe–Fe", "distance_Å": 5.64, "neighbours": 2, "spins": "opposed", "J_meV": -3.7}]}, "ground_state": {"method": "r²SCAN", "program": "dft", "energy_above_hull_meV_per_atom": 81, "magnetic_order": "antiferromagnetic"}, "notes_on_the_results": {"notes": ["In this calculation it is a metal.", "All of one atom's couplings add up to: Fe +260 meV. In such a sum each counts as positive where it favours this order. The model fades them out between 12 and 24 Å, and each sum is of the faded ones, though the chief couplings are given whole. In the model, parallel spins lie 251 meV per spin above this order, with the structure held.", "In the model this order is stable against every small turn, so no spiral, canting or other order lies lower.", "The magnons are from linear spin-wave theory without anisotropy. The higher magnons would be broadened by the electrons' spin flips.", "The response is on a k-mesh of 756 points, with a smearing of 0.1 eV.", "A metal's distant couplings converge slowly. In our test on 142 metals of up to 16 atoms, by the force theorem, a k-mesh 1.5 times as fine, with the couplings faded out by 36 Å, changed the mean-field temperature by a median 1%. It changed those stiffnesses and magnon speeds that we would give as values by a median 3%, and one in ten by over 14%, and it reversed the order's stability against small turns in 9 of the metals."]}, "run_times": {"this_property": ["r²SCAN single point (7 atoms, 120 k-points, spin-polarised, light settings): 19 s on 4 vCPUs (Intel Xeon).", "r²SCAN single point with exchange couplings (7 atoms, 756 k-points, spin-polarised): 10 min on 16 vCPUs (Intel Xeon).", "UppASD, classical Heisenberg Monte Carlo temperature scan with the model's ground state and spin waves (2 spins and 849 couplings per cell, supercells of some thousands of spins): 6.2 min on 2 vCPUs (Intel Xeon).", "Together these used 2.9 vCPU-hours."]}}